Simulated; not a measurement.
{"formula": "Zn2GeSiN4", "space_group": "P2_1", "property": "surface energy and band edges", "of": {"face": "(1 0 -1)", "termination": "N (out of ZnN), with Zn (out of ZnN) at 0.24 Å and Zn at 0.95 Å beneath it as cut"}, "method": {"name": "r²SCAN on a slab, with HSE06 for the band edges that are marked so", "program": "dft", "known_error": "In our tests on ten faces, ionisation energies were on average 0.4 eV off in HSE06 and 0.8 in r²SCAN, and up to 1.1 and 1.7 too low (MgO), and seven faces' affinities 0.3 and 0.4 eV off on average, and up to 0.9 and 1.2; the surface energy is untested."}, "notes": ["The band edges are the crystal's own, and leave out the face's states in the gap.", "The cut isn't flat, but goes round some atoms.", "The cut breaks 14.2 Zn–N (2.04 to 2.06 Å) and 4.7 Ge–N (1.86 Å) bonds per nm², for the two new faces together.", "The slab is bare and stoichiometric. A learned potential (PET-OMat) chose its cut and starting positions, from which r²SCAN relaxed it, with its middle held. A reconstruction may have been missed.", "The remaining notes are on the crystal's structure and ground state.", "The gap in r²SCAN is typically 20 to 30% too narrow, by our tests."], "caution": "Some of these results are doubtful; see the notes after them.", "values": {"surface_energy_J_per_m2": 2.68, "ionisation_energy_eV": 6.71, "electron_affinity_eV": 3.54, "ionisation_energy_hse06_eV": 7.05, "electron_affinity_hse06_eV": 2.89, "gap_at_face_eV": 0.36, "filled_surface_states_above_valence_top_eV": 0.69, "empty_surface_states_below_conduction_bottom_eV": 2.12, "tensile_surface_stress_averaged_over_directions_N_per_m": -0.2, "outer_atoms_move_out_from_slab_middle_A": {"N": -0.01}}, "structure": {"cell": {"a": 5.343, "b": 5.098, "c": 6.342, "beta": 90.25}, "sites": [["Zn", "2a", 0.0787, 0, 0.3721], ["Zn", "2a", 0.4106, 0.5009, 0.8788], ["Ge", "2a", 0.4245, 0.503, 0.3704], ["Si", "2a", 0.0742, -0.0011, 0.8786], ["N", "2a", 0.0573, 0.3423, 0.9035], ["N", "2a", 0.091, 0.4007, 0.3482], ["N", "2a", 0.3864, 0.8991, 0.8603], ["N", "2a", 0.4361, 0.8653, 0.3879]], "relaxed_in": "r²SCAN", "starting_structure": "a calculated one from the Materials Project", "slab": {"atoms": 80, "thickness_A": 20.5, "surface_cell": {"a": 5.1, "b": 8.27, "gamma": 90.0}}}, "ground_state": {"method": "r²SCAN", "program": "dft", "energy_above_hull_meV_per_atom": 6, "magnetic_order": "none"}, "notes_on_the_results": {"notes": ["The face's states suggest that broken Ge–N bonds are left dangling, and a face that rebonds can have a far lower energy and other band edges.", "Another cut of this face, which the learned potential puts about as low or lower, wasn't calculated to the end or failed a check."]}, "run_times": {"this_property": ["The learned potential PET-OMat, first guess at the structure, which DFT may not use (16 atoms): 14 s on 4 vCPUs (AMD EPYC).", "The learned potential PET-OMat, screening and relaxations of candidate slabs, 4 runs (at most 128 atoms): from 1.9 min (1 face) to 10 min (16 faces) on 16 vCPUs (AMD EPYC), summing to 17 min.", "r²SCAN relaxation in a fixed cell (32 atoms, 12 k-points, cell with vacuum, 5 steps): 47 s on 4 vCPUs (AMD EPYC).", "r²SCAN single point, 4 runs: from 9 s (16 atoms, 4×4×4 k-mesh) to 3.7 min (16 atoms, 1,232 k-points) on 4 vCPUs, summing to 6.0 min.", "r²SCAN relaxation in a fixed cell, 5 runs (cell with vacuum): from 12 s (48 atoms, 12 k-points, 4 steps) to 50 s (80 atoms, 15 k-points, 5 steps) on 16 vCPUs, summing to 2.3 min.", "r²SCAN single point, 11 runs: from 10 s (16 atoms, 216 k-points) to 3.5 min (80 atoms, 77 k-points, cell with vacuum) on 16 vCPUs, summing to 9.3 min.", "r²SCAN single point, 5 runs: from 23 s (16 atoms, 72 k-points) to 58 s (16 atoms, 210 k-points) on 4 vCPUs (Intel Xeon), summing to 3.7 min.", "r²SCAN single point with band energies, 3 runs (cell with vacuum): from 36 s (48 atoms, 16 k-points, bands at 28 k-points) to 86 s (80 atoms, 24 k-points, bands at 22 k-points) on 16 vCPUs, summing to 2.8 min.", "r²SCAN single point with band energies, 2 runs (16 atoms, bands at 1 k-point): 21 s (36 k-points) and 25 s (54 k-points) on 4 vCPUs (Intel Xeon).", "HSE06 single point with band energies (16 atoms, 36 k-points, bands at 3 k-points): 40 s on 16 vCPUs (Intel Xeon).", "HSE06 single point, 3 runs (cell with vacuum): from 41 s (32 atoms, 9 k-points) to 81 s (48 atoms, 8 k-points) on 16 vCPUs, summing to 3.0 min.", "Together these used 10 vCPU-hours.", "These runs were for 5 cuts of its faces together."]}}